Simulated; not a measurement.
{"formula": "LuMn2Si2", "space_group": "I4/mmm", "property": "electric field gradients and quadrupole couplings", "method": {"name": "r²SCAN", "program": "dft", "known_error": "In our tests on 74 crystals, none a known magnet or with a U, 83 quadrupole couplings lay typically 10% from the measured ones, but small ones can be far off, and in four salts with nearly degenerate d orbitals Fe's Mössbauer splittings were mostly 1.6 to 3 times too large."}, "notes": ["The gradients are for atoms at rest. Vzz is the tensor's principal value of largest size. A coupling is the size of eQVzz/h, for the isotope's tabulated quadrupole moment Q (Stone, IAEA, INDC(NDS)-0833, 2021).", "Spin–orbit coupling is left out, which can move the gradients at and beside Lu. In our tests it moved some heavy elements' by next to nothing, and Bi's in Bi₂Se₃ by over half.", "The gradients are those of the magnetic state, whose order, uneven filling of the orbitals or slight distortion can give a site a gradient or an asymmetry that the structure's symmetry forbids. Where it makes a site's atoms differ, the largest is given. An NQR line leaves out the hyperfine field of that order, which would split it.", "The remaining notes are on the crystal's structure and ground state.", "r²SCAN can give a metal moments that are too large, or that the real one lacks, and can choose the wrong order."], "caution": "Some of these results are doubtful; see the notes after them.", "structure": {"cell": {"a": 3.822, "c": 10.395}, "sites": [["Lu", "2a", 0, 0, 0], ["Mn", "4d", 0, 0.5, 0.25], ["Si", "4e", 0, 0, 0.3848]], "relaxed_in": "r²SCAN", "starting_structure": "a calculated one from the Materials Project"}, "values": {"sites": {"Lu": {"Vzz_1e21_V_per_m2": -9.62, "asymmetry": 0.0, "isotope": "175Lu", "quadrupole_coupling_size_MHz": 811, "highest_NQR_line_MHz": 174}, "Mn": {"Vzz_1e21_V_per_m2": 1.3, "asymmetry": 0.0, "Vzz_axis": "along c", "isotope": "55Mn", "quadrupole_coupling_size_MHz": 10.4, "highest_NQR_line_MHz": 3.12}, "Si": {"Vzz_1e21_V_per_m2": 1.26, "asymmetry": 0.0}}}, "ground_state": {"method": "r²SCAN", "program": "dft", "energy_above_hull_meV_per_atom": 0, "magnetic_order": "antiferromagnetic"}, "notes_on_the_results": {"notes": ["By Löwdin's projections, Mn's d orbitals hold 5.89 electrons, and dxy + dx²−y² − (dxz + dyz)/2 − dz² is +0.03, with z along the axis of Vzz. These counts move charge from anions to cations, so they compare only between sites with like neighbours, and to about 0.03 electron. A positive imbalance makes Vzz more positive, but uneven p orbitals, which aren't counted, often outweigh it.", "At Lu and Si, a coarser mesh of k-points may change the gradient by up to a quarter, or by 0.04 × 10²¹ V/m² where it is small."]}, "run_times": {"this_property": ["r²SCAN single point with electric field gradients, 2 runs (10 atoms, spin-polarised): 24 s (1,200 k-points) and 46 s (2,560 k-points) on 16 vCPUs (Intel Xeon).", "r²SCAN single point (10 atoms, 588 k-points, spin-polarised): 61 s on 4 vCPUs (Intel Xeon).", "Together these used 23 vCPU-minutes."]}}